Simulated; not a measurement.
{"formula": "Rb3Ho2YSe6", "space_group": "C2/m", "property": "band gap", "method": {"name": "HSE06, without phonons or spin–orbit coupling", "program": "our DFT code", "known_error": "In our tests on six semiconductors with 4f electrons in the core, HSE06's gap was narrower than the measured one, mostly an edge of absorption, by 0.35 eV on average and by up to 0.6."}, "notes": ["HSE06's band edges were sought on its k-mesh, at points where the ground state's bands lie at or near their edges, and where its own levels pointed to a narrower gap. So a place that symmetry doesn't fix is usually taken from those bands, and is only rough.", "Real 4f levels can lie within the gap, and absorb light below it.", "Coordinates of k are in the reciprocal axes of the conventional cell.", "The remaining notes are on the crystal's structure and ground state.", "Ho is calculated as trivalent, with its 4f electrons held in the core, so their moment and levels are left out. Its PAW file is pslibrary's, regenerated with an added f projector that was set by agreement with VASP."], "values": {"band_gap_eV": 2.74, "gap_type": "indirect", "valence_top_at": "Γ", "conduction_bottom_at": "zone-boundary point k = (0, 1, 0)", "least_direct_gap_eV": 3.27, "least_direct_gap_at": "near k = (0, 0.89, 0)"}, "structure": {"cell": {"a": 7.238, "b": 12.539, "c": 8.253, "beta": 107}, "sites": [["Rb", "2a", 0, 0, 0], ["Rb", "4g", 0, 0.3337, 0], ["Ho", "4h", 0, 0.1667, 0.5], ["Y", "2d", 0, 0.5, 0.5], ["Se", "4i", 0.2305, 0, 0.6967], ["Se", "8j", 0.2332, 0.3325, 0.6969]], "relaxed_in": "r²SCAN+rVV10", "starting_structure": "a calculated one from the Alexandria database"}, "ground_state": {"method": "r²SCAN+rVV10", "program": "our DFT code", "energy_above_hull_meV_per_atom": 0, "band_gap_eV": 2.26, "magnetic_order_without_4f_moments": "none"}, "run_times": {"this_property": ["Our DFT code, HSE06 single point with band energies (12 atoms, 30 k-points, bands at 6 k-points): 3.6 min on 16 vCPUs (Intel Xeon)."]}}